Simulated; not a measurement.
{"formula": "PtHg", "space_group": "P4/mmm", "property": "sound speeds, the Debye temperature, and rough estimates of the thermal conductivity", "method": {"name": "Christoffel's equation for sound, starting from the crystal as relaxed in r²SCAN+D4", "program": "dft", "run_in": "r²SCAN+D4", "by_quantity": ["Debye temperature, longitudinal speed of sound, transverse speed of sound: r²SCAN+D4, from the elastic constants"], "in_general": "The elastic constants, from strained cells in the ground state's own method, give the speeds and the Debye temperature. Cahill's model gives the conductivity of a glass, and Slack's formula a rough one for the crystal, with no scattering calculated and the anharmonicity guessed from Poisson's ratio. In our test on 51 measured crystals, with r²SCAN's elastic constants, Slack's was typically off by a factor of 2.6, either way. The ground state's own program gives the stresses. Our own scripts fit the elastic constants to them, and apply the published formulas."}, "structure": {"cell": {"a": 2.991, "c": 3.893}, "sites": [["Pt", "1a", 0, 0, 0], ["Hg", "1d", 0.5, 0.5, 0.5]], "relaxed_in": "r²SCAN+D4", "starting_structure": "a measured one from the Crystallography Open Database"}, "values": {"longitudinal_sound_speed_of_a_polycrystal_in_km/s": 3.44, "shear_sound_speed_of_a_polycrystal_in_km/s": 1.44, "Debye_mean_of_the_sound_speeds_in_km/s": 1.62, "highest_sound_speed_in_any_direction_in_km/s": 3.57, "lowest_sound_speed_in_any_direction_in_km/s": 1.19, "acoustic_impedance_of_a_polycrystal_in_MRayl": 64.8, "Debye_temperature_from_the_elastic_constants_in_K": 186, "least_lattice_thermal_conductivity_at_300_K_by_Cahill's_model_in_W/(m_K)": 0.5, "lattice_thermal_conductivity_at_300_K_by_Slack's_formula_in_W/(m_K)": null}, "notes_on_the_results": {"notes": ["Sound, from the elastic constants by the DFT code's r²SCAN+D4: in a polycrystal 3.44 km/s lengthwise and 1.44 in shear, from a bulk modulus of 171 GPa, a shear modulus of 38.9 GPa and a density of 18.86 g/cm³. Its acoustic impedance is 64.8 MRayl.", "The three waves' speeds in km/s are 3.57, 1.49 and 1.19 along a; 3.38, 1.49 and 1.49 along c. Over all directions they range from 1.19 to 3.57.", "Debye temperature: 186 K, from a mean speed of 1.62 km/s, which is over the single crystal's directions and weights the slowest waves most.", "Cahill's model gives 0.50 W/(m K) at 300 K for the conductivity that its lattice would have as a glass, which is roughly the least that it could have.", "In r²SCAN+D4 it is a metal, whose electrons carry and scatter heat, so Slack's estimate is left out.", "A scan of these strained cells with the program dftd4 found no sharp step in D4."]}, "run_times": {"this_calculation": ["r²SCAN+D4 relaxation in a fixed cell for the elastic constants, 5 runs (2 atoms, 15,309 k-points, 1 step): 6 to 23 s each on 16 vCPUs, summing to 72 s.", "dftd4, D4 dispersion coefficients under strain (2 atoms): 1 s on 4 vCPUs (Intel Xeon).", "Together these used 19 vCPU-minutes."]}}